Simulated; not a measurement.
{"formula": "VS4", "space_group": "C2/c", "property": "band gap and magnetic moments under pressure", "method": {"name": "r²SCAN+rVV10, from cells of slightly less and more volume with the shape and atoms relaxed, at 0 K", "program": "dft", "known_error": "In our tests of r²SCAN on nine mostly stiff crystals without moments, the gap's dE/d ln V was on average 1.0 eV from the measured one and its dE/dP 7 meV per GPa, though a soft crystal's error per GPa can be many times that, and those tests say nothing of a magnet's slopes."}, "notes": ["Its molecules, chains or layers are only weakly bound to one another, so the modulus, and any slope per GPa, is rough.", "The remaining notes are on the crystal's structure and ground state.", "Without a U, the gap in r²SCAN+rVV10 of a compound with moments on an open d shell can be several times too narrow.", "r²SCAN+rVV10 can choose the wrong magnetic order, or give one to a crystal that really has none."], "values": {"gap_slope_with_pressure_meV_per_GPa": -116, "gap_slope_with_log_volume_eV": 2.14, "least_direct_gap_slope_with_log_volume_eV": 2.26, "log_moment_slope_with_log_volume": 0.35, "hydrostatic_bulk_modulus_GPa": 18.4}, "structure": {"cell": {"a": 12.808, "b": 10.344, "c": 6.792, "beta": 110.87}, "sites": [["V", "8f", 0.1259, 0.2486, 0.3759], ["S", "8f", 0.0168, 0.3464, 0.0278], ["S", "8f", 0.0317, 0.1509, 0.0422], ["S", "8f", 0.2225, 0.2021, 0.7443], ["S", "8f", 0.247, 0.0687, 0.5467]], "relaxed_in": "r²SCAN+rVV10", "starting_structure": "a measured one from the Crystallography Open Database"}, "ground_state": {"method": "r²SCAN+rVV10", "program": "dft", "energy_above_hull_meV_per_atom": 0, "band_gap_eV": 1.37, "magnetic_order": "antiferromagnetic"}, "notes_on_the_results": {"notes": ["With 2% less and more volume (steps of 0.02 in ln V), and the shape and atoms relaxed, in the same magnetic order, the pressure changes by +0.40 and −0.33 GPa, which is a bulk modulus of 18.4 GPa. Each 1% of volume changes a by 0.25%, b by 0.46% and c by 0.43%, and the angles too.", "The r²SCAN+rVV10 gap changes by −45 meV when squeezed and by +41 meV when stretched, so dE/d ln V is 2.14 eV and dE/dP is −116.5 meV per GPa.", "The least direct gap changes by −47 meV when squeezed and by +43 meV when stretched, so its dE/d ln V is 2.26 eV and its dE/dP is −122.9 meV per GPa.", "The integral of the spin density's size, which is 0.29 μB per atom, changes by −0.71% when squeezed and by +0.68% when stretched, so d ln m/d ln V is 0.35."]}, "run_times": {"this_property": ["r²SCAN+rVV10 relaxation in a fixed cell, 9 runs (40 atoms, 54 k-points, spin-polarised): from 92 s (2 steps) to 6.4 min (3 steps) on 16 vCPUs, summing to 31 min.", "r²SCAN+rVV10 single point with band energies, 3 runs (40 atoms, 54 k-points, bands at 23 k-points, spin-polarised): 48 s to 3.4 min each on 16 vCPUs, summing to 5.1 min.", "Together these used 9.7 vCPU-hours."]}}